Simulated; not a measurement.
{"film": "amorphous In–Ga oxide (In:Ga = 3:1)", "defect": "one added H", "method": "Plane-wave PAW DFT in VASP 6.6.1, with the potentials In_d, Ga_d_GW, Zn, O and H, at 450 eV, in a periodic amorphous cell of about 72 metal atoms, made self-consistent at the one k-point (¼, ¼, ¼). Each run begins with a rough one in PBEsol, which in a charged cell gives a BRMIX warning, as it starts from neutral atoms. Every run is a single point at a structure that r²SCAN relaxed in our DFT code, in a cell that a learned potential had quenched. A defect's structure is a minimum from a search about one site. It needn't be the lowest there, nor its charge the stable one. The cell has one defect for about 100 O, and a uniform background cancels any charge. Its O are matched to the perfect film's by the least movement, which also names any vacant site, and a distance from the defect is from the nearest of that site and its H. r²SCAN and LAK are meta-GGAs, and HSE06 is a screened hybrid. A quadrupole coupling, as NMR sees it, is C_Q = eQV_zz/h, where V_zz is the largest principal value in size of the electric field gradient at the nucleus, with the atoms at rest and no spin. η is that tensor's asymmetry, from 0 to 1, and near 1 the sign of C_Q means little. Q is 2.85783 for ²H, −25.58 for ¹⁷O, 772 for ¹¹⁵In, 107 for ⁷¹Ga and 122 for ⁶⁷Zn, in mb (Pyykkö, Mol. Phys. 116, 1328, 2018), the last good to 8%. The cores are frozen, so their polarisation is left out. The atoms described are any H, any hydroxyl's O, the nearest metal to any H on metal and, where electrons are trapped, the nearby metal or pair of metals whose spheres gain most s electrons in r²SCAN. Beside an H, those must also match the metals that hold the electrons in our DFT code. If that leaves no O or no metal, the most changed one is added, which is that within 4 Å whose 1s level the defect moves most, up or down. In, Ga and Zn count as bonded to O within 2.65, 2.35 and 2.5 Å, and to H within 2.45, 2.2 and 2.25, and H to O within 1.3.", "film's_making": "The film is modelled by 8 cubic, periodic and stoichiometric cells of 180 atoms, with no surface and no hydrogen of their own. A learned potential cooled each from a melt, at 10 K/ps from 1,900 to 700 K, at no pressure. r²SCAN relaxed the cells to zero pressure, though a cube keeps a shear stress of about 1 GPa, and aged them: it put a vacancy (neutral, and +2) or a proton at each O, or a hydride beside each metal atom, relaxed, undid that and relaxed again, and kept any form that was over 0.04 eV lower with no O–O or metal–metal bond. A wider search can still find lower ones. A sputtered or ALD film isn't made so, and its structure may differ.", "known_errors": "Against PySCF's r²SCAN with all electrons in 11 small molecules, the gradients at In, Ga and Zn were on average 10 to 12% too small with the usual potentials, and 2 to 4% with semicore ones, which free the next s and p shells. With either they were about 4% too small at O, and 3% too large at H. In four cells of amorphous InGaZnO₄, semicore potentials raised In's by 10%, Ga's by 9% and Zn's by 4%. No value here is corrected for that. In five defects' cells with the usual potentials, a cutoff of 600 eV or four k-points moved an element's in r²SCAN by under 1% on average. No larger cell was tried, and no second code has repeated a film.", "lab_check": "Against seven measured couplings of Zn, Ga and O in crystalline oxides and hydroxides, r²SCAN's median miss was 20%, which misses our bar of 15%, LAK's 20% and HSE06's 18%. r²SCAN's were 20 to 26% too small at three Ga, 43% at the one Zn, and up to 17% too large at three O. With semicore potentials, which we tried afterwards, its median miss was 18%. We found none at In or H, or in a film.", "series": "Quadrupole couplings: added H atoms in amorphous In–Ga oxide (In:Ga = 3:1)", "cell": {"name": "cell 5, site 76", "atoms_with_no_defect": "In54 Ga18 O108", "side_Å": 13.21, "film's_density_g/cm³": 6.51}, "charge": "+1", "hydrogen_is": "a hydroxyl", "atoms_within_4_Å_of_the_defect_or_described_below,_by_their_numbers_in_this_cell,_xyz_in_Å": "H 180: 0.00 0.00 0.00; O 177: -0.06 -0.47 -0.85; O 124: -0.55 1.80 0.35; Ga 68: -0.41 1.60 -1.51; O 88: 2.36 -0.33 0.57; In 50: 1.00 -1.52 1.83; In 9: 1.93 -0.76 -1.56; O 163: -2.63 -0.39 0.11; O 160: -0.11 0.13 2.66; In 3: -1.96 0.81 1.71; In 24: -1.65 -2.06 -0.73; O 76: 1.37 1.80 -1.90; O 121: 0.00 -2.92 0.49; O 171: -1.20 0.79 -2.97; Ga 59: 0.12 3.30 1.24; In 21: 3.06 1.58 1.16; O 99: 0.74 -1.69 -3.17; O 110: 1.88 3.31 0.80; O 128: 2.83 -2.56 -1.01; Ga 58: -3.73 0.02 -1.35; O 80: -1.29 3.22 -1.99; O 179: -2.94 -1.30 -2.37", "nuclei": [{"nucleus": "²H of atom 180", "is": "a hydroxyl's H", "neighbours_(and_how_many_O_each_metal_has)": "nearest O at 0.974 and 1.92 Å; its O has In at 2.13 Å (6 O), Ga at 2.20 Å (5 O), In at 2.25 Å (6 O)", "C_Q_MHz": {"r²SCAN": 0.265, "LAK": 0.265, "HSE06": 0.267}, "η": {"r²SCAN": 0.03, "LAK": 0.03, "HSE06": 0.03}}, {"nucleus": "¹⁷O of atom 177", "is": "a hydroxyl's O", "neighbours_(and_how_many_O_each_metal_has)": "In at 2.13 Å (6 O), Ga at 2.20 Å (5 O), In at 2.25 Å (6 O); H at 0.974 Å", "from_the_defect_Å": 0.97, "in_the_perfect_film": "Ga at 2.02 Å (5 O), In at 2.08 Å (6 O), In at 2.14 Å (6 O), In at 2.64 Å (6 O)", "moved_from_there_Å": 0.15, "in_the_perfect_film_in_r²SCAN": {"C_Q_MHz": 2.63, "η": 0.71}, "C_Q_MHz": {"r²SCAN": -5.93, "LAK": -6.3, "HSE06": -5.89}, "η": {"r²SCAN": 0.45, "LAK": 0.4, "HSE06": 0.48}}, {"nucleus": "¹¹⁵In of atom 9", "is": "the most changed metal within 4 Å", "neighbours": "O at 2.08, 2.09, 2.13, 2.21, 2.21 and 2.64 Å; nearest metal Ga at 3.25 Å", "from_the_defect_Å": 2.59, "in_the_perfect_film": "O at 2.08, 2.10, 2.10, 2.23, 2.24 and 2.60 Å; nearest metal Ga at 3.11 Å", "moved_from_there_Å": 0.06, "in_the_perfect_film_in_r²SCAN": {"C_Q_MHz": -216, "η": 0.28}, "C_Q_MHz": {"r²SCAN": -135, "LAK": -134, "HSE06": -143}, "η": {"r²SCAN": 0.53, "LAK": 0.53, "HSE06": 0.54}}], "other_atoms_within_4_Å": {"columns": "the atom (and its neighbours), its distance from the defect in Å, C_Q in MHz in the perfect film in r²SCAN, the same here in r²SCAN, LAK and HSE06, and η here in r²SCAN", "rows": ["O 124 (InGa2) 1.92 4.89 4.74 4.49 4.92 0.75", "Ga 68 (5 O) 2.24 -14.8 15.8 16.1 16.4 0.71", "O 88 (In4) 2.45 -2.26 -2.19 -2.07 -2.27 0.96", "In 50 (5 O, was 6 O) 2.58 253 281 277 296 0.45", "O 163 (In2Ga) 2.66 4.04 4.47 4.18 4.69 0.29", "O 160 (In3Ga) 2.66 2.69 2.72 2.63 2.75 0.48", "In 3 (6 O) 2.73 -140 -148 -148 -155 0.21", "In 24 (6 O) 2.74 272 274 271 288 0.78", "O 76 (In3Ga) 2.95 3.85 3.17 2.95 3.34 0.14", "O 121 (In4) 2.97 2.07 2.16 2.04 2.25 0.64", "O 171 (InGa2) 3.30 5.48 5.43 5.13 5.62 0.67", "Ga 59 (4 O) 3.53 -10.2 -8.9 -8.8 -9.1 0.93", "In 21 (5 O) 3.64 142 137 137 142 0.81", "O 99 (InGa2) 3.66 4.58 4.89 4.54 5.13 0.58", "O 110 (In2Ga) 3.89 3.95 3.98 3.62 4.21 0.59", "O 128 (In3Ga) 3.95 2.55 2.42 2.29 2.51 0.68", "Ga 58 (4 O) 3.96 -12.9 -14.4 -14.4 -14.9 0.89", "O 80 (In3Ga) 3.99 2.11 2.61 2.46 2.69 0.48", "O 179 (In2Ga) 4.00 4.89 4.90 4.62 5.11 0.59"]}, "run_times": ["r²SCAN ground state, with core levels and field gradients, in VASP, 2 runs (180 to 181 atoms): 562 to 858 s each on 16 vCPUs (AMD EPYC, Intel Xeon).", "LAK ground state, with core levels and field gradients, in VASP (181 atoms): 1,465 s on 16 vCPUs (AMD EPYC).", "HSE06 ground state, with core levels and field gradients, in VASP (181 atoms): 3,490 s on 16 vCPUs (Intel Xeon)."]}